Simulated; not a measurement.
{"formula": "Ca10V3O12(PO4)3F2", "space_group": "P-6", "property": "lattice thermal conductivity", "of": {"temperature_K": 600}, "method": {"name": "the phonons' Boltzmann equation with three-phonon, four-phonon and isotope scattering, and wave-like tunnelling between branches, on forces from r²SCAN", "program": "The DFT code, phono3py 4.13 and FourPhonon 1.3, with our own scripts for the force constants", "known_error": "In our tests near 300 K, some in PBEsol, crystals that were too anharmonic for this method or had imaginary modes came out at 0.3 to 4 times the measured value."}, "notes": ["The crystal is taken as perfectly ordered, and any mixing of its elements on one kind of site, as in a solid solution, would usually lower the conductivity, and greatly if their masses differ widely.", "An element's sites are numbered in the order in which the structure lists them.", "Wavevectors q are in the reciprocal axes of the conventional cell.", "The remaining notes are on the crystal's structure and ground state.", "In our tests on thirteen oxides of pentavalent V, the gap in r²SCAN was from 13% narrower than the measured one to 30% wider, and more often wider."], "caution": "Some of these results are doubtful; see the notes after them.", "values": {"conductivity_W_per_m_K": null}, "structure": {"cell": {"a": 9.568, "c": 6.893}, "sites": [["Ca", "2g", 0, 0, 0.2507], ["Ca", "2h", "1/3", "2/3", 0.255], ["Ca", "3j", 0.4183, 0.0902, 0], ["Ca", "3k", 0.4203, 0.3217, 0.5], ["V", "3j", 0.0618, 0.6993, 0], ["P", "3k", 0.043, 0.3036, 0.5], ["O", "3j", 0.1826, 0.1577, 0], ["O", "3j", 0.1955, 0.4649, 0], ["O", "3k", 0.0731, 0.8657, 0.5], ["O", "3k", 0.1633, 0.4853, 0.5], ["O", "6l", -0.0023, 0.5746, 0.1947], ["O", "6l", 0.3185, 0.0682, 0.3204], ["F", "1e", "2/3", "1/3", 0], ["F", "1f", "2/3", "1/3", 0.5]], "relaxed_in": "r²SCAN", "starting_structure": "a calculated one from the Materials Project"}, "ground_state": {"method": "r²SCAN", "program": "dft", "energy_above_hull_meV_per_atom": 4, "magnetic_order": "none"}, "notes_on_the_results": {"notes": ["The conductivity isn't settled, since at 600 K the calculated widths of its phonons are on average 18.6% of their frequencies, counting none as over 100%, and we trust this perturbation theory only up to 8%. Without four-phonon scattering, whose calculated rates are unsure once they are so high, the mean width would be 10.5%. The fitted force constants give no imaginary phonon.", "The solution itself came to 1.00 W/(m K), as a mean over directions. That and the figures below may be far off, and count as no values. In our tests, crystals that were too anharmonic mostly came out at 0.4 to 0.9 times their measured conductivities, but CuI at 4 times. The force constants were fitted to the forces in 48 randomly displaced supercells, with Born charges found by perturbation theory with r²SCAN.", "By direction, the solution came to 1.01 W/(m K) in the plane of a and b, and 0.99 along c.", "The heat capacity is 2.87 MJ/(m³ K). In displacements as large as classical thermal motion's, the cubic forces are 20% of the harmonic ones. The strongest bonds set that figure, which says little of a loosely held atom. Over all the modes, most of which carry little heat, the phonons' widths are on average 18.6% of their frequencies, and would be 10.5% without four-phonon scattering. Four-phonon collisions make 39% of the scattering of those that carry the heat.", "Half of the heat is carried by phonons below 71 cm⁻¹, and nine tenths below 562, in a spectrum that reaches 1117 and whose widest gap runs from 605 to 824. Half is carried by free paths of over 0.42 nm, in modes that hold 1.7% of the heat capacity. Half is carried by phonons that are faster than 2.1 km/s, and half by those that live longer than 0.26 ps. These medians follow whichever modes still carry the heat, so more scattering can raise them.", "By frequency, in steps of 100 cm⁻¹ from zero, the shares of the heat are 56, 19, 8, 5, 2, 2, 0, 0 and 4%, with 5% above 900. By branch, counted from the lowest at each wavevector, the first 6 carry 4, 22, 4, 3, 18 and 1%, and the other 120 together 47%.", "These are the 8 modes with the largest shares of the heat on this mesh of 125 wavevectors, each with its number of equivalent wavevectors, its frequency, speed and lifetime, and their joint share: branch 5 at q = (1/5, 0, 0), ×6, 49 cm⁻¹, 5.7 km/s, 1.0 ps, 14.6%; branch 2 at q = (1/5, 0, 0), ×6, 28 cm⁻¹, 3.5 km/s, 2.2 ps, 11.7%; branch 2 at q = (1/5, 1/5, 0), ×6, 49 cm⁻¹, 3.3 km/s, 1.4 ps, 5.3%; branch 2 at q = (2/5, 0, 0), ×6, 54 cm⁻¹, 2.9 km/s, 0.90 ps, 2.5%; branch 5 at q = (0, 0, 1/5), ×2, 67 cm⁻¹, 6.0 km/s, 0.23 ps, 1.7%; branch 1 at q = (1/5, 0, 1/5), ×12, 39 cm⁻¹, 3.3 km/s, 0.17 ps, 1.7%; branch 3 at q = (1/5, 1/5, 1/5), ×12, 58 cm⁻¹, 2.7 km/s, 0.29 ps, 1.5%; branch 4 at q = (1/5, 0, 0), ×6, 38 cm⁻¹, 3.5 km/s, 0.23 ps, 1.3%. The modes nearest Γ also stand for the longer waves that the mesh misses, so their shares, and those of the lowest frequencies, depend on the mesh. The four-phonon rates are sampled at random, so the lifetime and share of a mode that is scattered mostly that way can be far off.", "It would be 16% higher without four-phonon scattering, the same with one isotope of each element, and the same by relaxation times, which treat every collision as resisting the flow. Tunnelling between modes gives 87% of it, or 0.87 W/(m K), which is left out of the shares of the heat above. In grains of 100 nm, whose walls scatter every phonon, it is 1.00 W/(m K), or 100% as much. That includes 0.87 W/(m K) of tunnelling, which was calculated again with the walls' scattering added to the modes' widths. Of the heat in those grains, tunnelling aside, half is carried below 74 cm⁻¹ and nine tenths below 571, and the lowest three branches carry 30%. Tunnelling isn't calculated again for the mean values without four-phonon scattering and with one isotope of each element, but is held at 0.87 W/(m K).", "By the fitted force constants, the lowest optical mode at Γ is 11 cm⁻¹, with 62% of its kinetic energy on O (22% on O6 and 20% on O5) and 30% on Ca (15% on Ca1 and 12% on Ca2); and the lowest mode of the waves that double the cell, at M, is 34 cm⁻¹, with 58% of its kinetic energy on O (25% on O5 and 20% on O6), 22% on Ca and 15% on F. Under 40 cm⁻¹ the fit can be off by tens of cm⁻¹, and can hide a weak instability. A mode can be low because its atoms are heavy, so these shares needn't show which atom is held most loosely.", "At 600 K its phonons are strongly damped. Heat then also shifts their frequencies, which is left out, and can change the value by a third or more.", "In its harmonic spectrum, by frozen waves, a mode at Γ or on the zone's boundary is too soft, beside the calculation's noise, to be sure of its frequency or that it's real."]}, "run_times": {"this_property": ["Drawing of randomly displaced supercells: 3 s on 4 vCPUs (AMD EPYC).", "r²SCAN single point, 52 runs: from 8 s (126 atoms, 2 k-points) to 63 s (210 atoms, 2 k-points) on 16 vCPUs, summing to 19 min.", "r²SCAN DFPT permittivity and Born charges with their ground state (42 atoms, 36 k-points, further k-points of its own for the field's response): 25 s on 16 vCPUs (AMD EPYC).", "phono3py and FourPhonon, phonon Boltzmann transport with three-phonon scattering and randomly sampled four-phonon processes, after a fit of force constants to given forces (42 atoms, 125 three-phonon q-points): 7.3 min on 16 vCPUs (AMD EPYC).", "Together these used 7.2 vCPU-hours."]}}